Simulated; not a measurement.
{"formula": "SrTiIr", "space_group": "P4/nmm", "property": "plasma frequency and Fermi velocity", "method": {"name": "r²SCAN", "program": "The DFT code and BoltzTraP2 26.3.1", "known_error": "In our tests on 28 metals, its plasma frequencies missed the measured ones by 13% in the median and were mostly too high, most of all in the magnets Fe and FeSn, at 1.7 and 2.6 times the measured."}, "notes": ["BoltzTraP2 interpolated the bands from 135 irreducible k-points. The sums over the Fermi surface are at 300 K, without spin–orbit coupling. The plasma frequency is Drude's, unscreened. All electrons are taken to have one mean free path λ, which isn't calculated. Correlations that make electrons heavier are left out."], "values": {"plasma_frequency_eV": 2.58, "rms_fermi_velocity_1e5_m_per_s": 2.41, "resistivity_times_mean_free_path_1e-16_ohm_m2": 20.1, "lowest_plasma_frequency_eV": 1.34, "highest_plasma_frequency_eV": 3.02, "resistivity_times_mean_free_path_along_best_axis_1e-16_ohm_m2": 15.2, "resistivity_times_mean_free_path_along_worst_axis_1e-16_ohm_m2": 56.2}, "structure": {"origin_choice": 2, "cell": {"a": 4.267, "c": 8.517}, "sites": [["Sr", "2c", 0.25, 0.25, 0.3287], ["Ti", "2a", 0.75, 0.25, 0], ["Ir", "2c", 0.25, 0.25, 0.8419]], "relaxed_in": "r²SCAN", "starting_structure": "a calculated one from the Alexandria database"}, "ground_state": {"method": "r²SCAN", "program": "dft", "energy_above_hull_meV_per_atom": 61, "magnetic_order": "none"}, "notes_on_the_results": {"notes": ["The plasma frequency is 3.02 eV in the ab plane and 1.34 along c, with a root mean square of 2.58. On their own k-mesh, these sums have 1.14 states per eV and atom at the Fermi level.", "The resistivity times λ is 15.2 × 10⁻¹⁶ Ω m² in the ab plane and 56.2 along c, with a harmonic mean of 20.1."]}, "run_times": {"this_property": ["r²SCAN single point with band energies, 2 runs (6 atoms, 294 k-points): 14 s (bands at 60 k-points) and 15 s (bands at 135 k-points) on 4 vCPUs (AMD EPYC).", "r²SCAN single point with band energies (6 atoms, 294 k-points, bands at 320 k-points): 9 s on 16 vCPUs (AMD EPYC).", "BoltzTraP2, band interpolation and Boltzmann transport, 2 runs (6 atoms, 4 bands): 3 s (60 irreducible k-points) and 3 s (135 irreducible k-points) on 4 vCPUs (AMD EPYC).", "Together these used 4.7 vCPU-minutes."]}}